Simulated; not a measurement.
{"formula": "SrCu3Zn2", "space_group": "Cmcm", "property": "orbital make-up of the electronic states", "method": {"name": "r²SCAN, with Löwdin's projections of the states", "program": "our DFT code", "known_error": "In our tests on 61 crystals, our DFT code and VASP agreed within 0.05 eV on a centre and 1 point on a share nine times in ten, but another choice of orbitals often changes a share by 10 to 60% of itself, and typically moves a centre by 0.1 eV, or by 0.3 for an early metal's d and 0.7 for a metal's p."}, "notes": ["Our DFT code projects the states on free atoms' orbitals, made orthogonal by Löwdin's method, and our own script averages over energy, so counts and shares are approximate.", "A shell's centre is the mean energy of the middle 80% of its filled states, over all its element's atoms, and its marks are the means around their 10% and 90% points. Its count includes its share of the bonds, so a formally empty shell has one too.", "In our tests against measurement (in arXiv:1505.05245 and arXiv:2007.11150), r²SCAN put the d states of Zn and Cd 1.6 to 3.2 eV too high.", "Energies are from the Fermi level, and states are counted down to −12 eV, or −17 for Zn 3d. A shell may have gaps between its marks, so its centre is a mean and needn't be a level. Weight in a distant band can pull a mark far out, and the centre too.", "Densities of states are of both spins, and are converged to about 5%, except beside narrow peaks and in dips. Those at the Fermi level are averaged over about 0.1 eV, so beside a steep edge they take in its tail.", "The empty d shell of Sr is projected on for the shares, and not for the counts.", "The d shell of Sr is wide enough to take in part of the neighbours' states, so its weight at the Fermi level can be too high."], "caution": "Some of these results are doubtful; see the notes after them.", "structure": {"cell": {"a": 10, "b": 8.222, "c": 5.067}, "sites": [["Sr", "4c", 0, 0.1844, 0.25], ["Cu", "4c", 0, 0.5746, 0.25], ["Cu", "8g", 0.1954, 0.7637, 0.25], ["Zn", "8e", 0.288, 0, 0]], "relaxed_in": "r²SCAN", "starting_structure": "a calculated one from the Alexandria database"}, "values": {"filled_shells": {"Cu 3d": {"electrons_per_atom": 9.8, "centre_eV": -3.07, "lower_mark_eV": -3.8, "upper_mark_eV": -2.3}, "Zn 3d": {"electrons_per_atom": 10.0, "centre_eV": -7.51, "lower_mark_eV": -7.9, "upper_mark_eV": -7.1}}, "states_at_the_fermi_level_per_eV_per_atom": 0.44, "mean_states_per_eV_per_atom_in_ranges_from_the_fermi_level": {"−1.5 to 0 eV": 0.34, "−0.3 to 0 eV": 0.41, "0 to 0.3 eV": 0.42, "0 to 1.5 eV": 0.4}, "shares_at_the_fermi_level_percent": {"Sr 4d": 28, "Cu 3d": 10, "Zn 3d": 1, "the rest": 62}, "states_at_the_fermi_level_per_eV_per_atom_of_its_element": {"Sr 4d": 0.72, "Cu 3d": 0.084, "Zn 3d": 0.01}}, "ground_state": {"method": "r²SCAN", "program": "our DFT code", "energy_above_hull_meV_per_atom": 10, "magnetic_order": "none"}, "notes_on_the_results": {"notes": ["Within 1.5 eV of the Fermi level the density of states, per eV and atom and averaged over about 0.1 eV, is highest (0.50) at +0.70 eV. Within 1.5 eV of the Fermi level it is lowest (0.23) at −0.55 eV.", "The rest of the states lies in shells that aren't named, such as most elements' outer s, or in no orbital, as between the atoms. At the Fermi level it is so large that the named shells are a poor description. Most metals' empty p shells aren't projected on, so their neighbours' counts and shares take in part of that weight."]}, "run_times": {"this_property": ["Our DFT code, r²SCAN single point with density of states, 2 runs (12 atoms, 252 k-points, 1,573-point k-mesh for the density of states): 31 to 36 s each on 16 vCPUs (AMD EPYC).", "Of these, the runs added for the analysis of the shells (methods run: r²SCAN) used 8.3 vCPU-minutes.", "Of these, the runs added for the analysis of the Fermi level (methods run: r²SCAN) used 9.6 vCPU-minutes.", "A calculation may also rest on runs that weren't added for it."]}}